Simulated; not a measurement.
{"formula": "TaNb3Te8", "space_group": "P-6m2", "property": "relaxed structure and formation energy", "method": {"name": "r²SCAN+rVV10", "program": "dft", "known_error": "On layered crystals in our tests, it missed measured formation enthalpies by 0.08 eV per atom and volumes by 1.9% on average. Its competing phases and elements may have used any of our builds. Put on one zero, their energies agreed within 0.13 meV per atom in nine of ten, but about one magnetic run in fifty ended in another state."}, "notes": ["A learned potential took the relaxation's first steps, and DFT finished it. No distortion of lower symmetry was looked for, except any that an order of spins or orbitals brings, so the crystal may be unstable against one.", "The hull is built from a list of measured and predicted phases of these elements, in the same method. Most of those were relaxed by a learned potential and then loosely by DFT, which in a few left the potential's cell as it was.", "In our tests the cohesive energies of 22 transition metals missed by 0.4 eV per atom on average, and a compound carries its elements' errors in proportion.", "The states at the Fermi level are averaged over about 0.1 eV.", "A label such as Nb1 counts that element's sites, in the structure's order.", "The formation energy is relative to bcc Ta, bcc Nb and trigonal Te.", "Our list of phases has no other structure of this formula, so none was compared.", "r²SCAN+rVV10 can give a metal moments that are too large, or that the real one lacks, and can choose the wrong order."], "caution": "Some of these results are doubtful; see the notes after them.", "structure": {"cell": {"a": 3.703, "c": 27.785}, "sites": [["Ta", "1a", 0, 0, 0], ["Nb", "1d", "1/3", "2/3", 0.5], ["Nb", "2h", "1/3", "2/3", 0.2514], ["Te", "2g", 0, 0, 0.4345], ["Te", "2h", "1/3", "2/3", 0.0652], ["Te", "2i", "2/3", "1/3", 0.1855], ["Te", "2i", "2/3", "1/3", 0.3165]], "relaxed_in": "r²SCAN+rVV10", "before_relaxation": {"source": "a calculated one, made by putting other elements into a structure from the Materials Project or the Crystallography Open Database and relaxing it with the learned potential PET-OMat", "space_group": "P-6m2", "cell": {"a": 3.705, "c": 27.905}, "sites": [["Ta", "1a", 0, 0, 0], ["Nb", "1d", "1/3", "2/3", 0.5], ["Nb", "2h", "1/3", "2/3", 0.2541], ["Te", "2g", 0, 0, 0.4342], ["Te", "2h", "1/3", "2/3", 0.0656], ["Te", "2i", "2/3", "1/3", 0.1879], ["Te", "2i", "2/3", "1/3", 0.3198]]}}, "values": {"formation_energy_eV_per_atom": -0.508, "energy_above_hull_meV_per_atom": 11, "cohesive_energy_eV_per_atom": 4.57, "band_gap_eV": 0.0, "states_at_fermi_level_per_eV_per_atom": 0.45, "unenhanced_sommerfeld_coefficient_mJ_per_K2_per_mol_of_atoms": 1.05, "density_g_per_cm3": 7.45, "volume_Å3_per_atom": 27.5, "magnetic_order": "ferrimagnetic", "kind_of_order_is_decided_in_this_method": false, "net_moment_μB_per_formula_unit": 0.12, "dimensions_of_bonding": 2, "is_polar": false, "nearest_neighbours_Å": {"Nb–Te": 2.8, "Ta–Te": 2.8}, "neighbours": {"Ta": "6 Te at 2.80 Å [TaTe₆ trigonal prism]", "Nb1 and Nb2": "6 Te at 2.80 to 2.81 Å [NbTe₆ trigonal prism]", "Te1, Te3 and Te4": "3 Nb at 2.80 to 2.81 Å", "Te2": "3 Ta at 2.80 Å"}, "shortest_distances_of_other_pairs_Å": {"Ta–Ta": 3.7, "Nb–Nb": 3.7}, "lowest_mixture_of_other_formulas": [{"formula": "TaNb2Te6", "space_group": "Cm", "share_of_atoms": 0.75, "formation_energy_eV_per_atom": -0.511, "structure_is_by_analogy": true}, {"formula": "NbTe2", "space_group": "C2/m", "share_of_atoms": 0.25, "formation_energy_eV_per_atom": -0.547, "structure_is_from": "the Materials Project"}], "energy_above_that_mixture_meV_per_atom": 11}, "notes_on_the_results": {"notes": ["Through its 6 Te, Ta shares edges with 6 Ta. Through its 6 Te, each Nb shares edges with 6 Nb.", "The strongest bonds, judged by their lengths, form layers, and the shortest contact between those is Te–Te at 3.92 Å.", "The magnetic order is undecided, since the lowest states are too close to rank with confidence.", "Its bands and formation energy have no values with spin–orbit coupling, since the run with it ended with other moments than the run without, which may or may not be the coupling's doing. Those runs have no gap, with the coupling or without it."]}, "run_times": {"relaxation_and_ground_state": ["r²SCAN+rVV10 single point, 10 runs: from 15 s (12 atoms, 36 k-points, spin-polarised) to 4.8 min (24 atoms, 108 k-points, spin-polarised, light settings) on 4 vCPUs, summing to 16 min.", "r²SCAN+rVV10 single point, 2 runs (24 atoms, 108 k-points, spin-polarised, light settings): 53 to 74 s each on 16 vCPUs (AMD EPYC).", "r²SCAN+rVV10 single point (24 atoms, 108 k-points, spin-polarised, light settings): 7 s on one H100 GPU.", "r²SCAN+rVV10 relaxation, 3 runs (spin-polarised): from 78 s (12 atoms, 338 k-points, 4 steps) to 95 s (24 atoms, 169 k-points, 5 steps) on 16 vCPUs, summing to 4.2 min.", "r²SCAN+rVV10 relaxation (12 atoms, 338 k-points, spin-polarised, 4 steps): 2.1 min on 4 vCPUs (Intel Xeon 6975P-C).", "r²SCAN+rVV10 single point with band energies (12 atoms, 338 k-points, bands at 88 k-points, spin-polarised): 3.1 min on 4 vCPUs (Intel Xeon 6975P-C).", "r²SCAN+rVV10 single point with density of states (12 atoms, 128 k-points, 1,024-point k-mesh for the density of states, spin-polarised): 76 s on 4 vCPUs (AMD EPYC).", "r²SCAN+rVV10+SOC single point with density of states (12 atoms, 128 k-points, 1,024-point k-mesh for the density of states): 17 min on 16 vCPUs (Intel Xeon).", "Together these used 7.7 vCPU-hours and 7 s of an H100."]}}